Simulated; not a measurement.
{"formula": "LuNbO4", "space_group": "C2/m", "property": "Bader charges", "method": {"name": "r²SCAN, with Bader's analysis of the density", "program": "our DFT code", "known_error": "In our tests on over 100 crystals, our DFT code's and VASP's mean charges of an element differed by 0.01 e in the median, and by about 0.3 e at most, in perchlorates, where our DFT code's match a calculation with all the electrons."}, "notes": ["Sites are numbered by element in the order of the structure's list, and are given only where an element's atoms differ by 0.05 e or more.", "A Bader charge is not an oxidation state: in a salt it's usually smaller, and in an alloy it also counts how the atoms share the space.", "Our own script averages the atoms' charges, and gives any maximum of the density on a bond between two like atoms of a non-metal or metalloid to those atoms.", "The remaining notes are on the crystal's structure and ground state.", "In a wide-gap oxide of Ti, V, Nb, Ta, Mo or W, the gap in r²SCAN is typically 0 to 15% below the measured edge of absorption, by our tests."], "values": {"mean_charges_e": {"Lu": 2.23, "Nb": 2.86, "O": -1.27}, "charges_of_unlike_sites_e": {"O1": -1.26, "O2": -1.17, "O3": -1.38, "O4": -1.27}, "mean_basin_volumes_Å3": {"Lu": 12.6, "Nb": 9.5, "O": 16.1}}, "structure": {"cell": {"a": 13.281, "b": 3.954, "c": 7.047, "beta": 106.57}, "sites": [["Lu", "4i", 0.1962, 0, 0.2915], ["Nb", "4i", 0.0987, 0, 0.7102], ["O", "4i", 0.0496, 0, 0.3675], ["O", "4i", 0.1332, 0, 0.9779], ["O", "4i", 0.243, 0, 0.6415], ["O", "4i", 0.3753, 0, 0.3069]], "relaxed_in": "r²SCAN", "starting_structure": "a calculated one from the Materials Project"}, "ground_state": {"method": "r²SCAN", "program": "our DFT code", "energy_above_hull_meV_per_atom": 85, "magnetic_order": "none"}, "notes_on_the_results": {"notes": ["The basins leave out 3% of the cell, where the density is under 0.001 electrons per bohr³.", "The remaining notes are on the crystal's structure and ground state.", "The crystal lies 85 meV per atom above another structure of this formula, one from the Materials Project in space group C2/c."]}, "run_times": {"this_property": ["Our DFT code, r²SCAN single point with Bader charges (12 atoms, 240 k-points): 25 s on 4 vCPUs (AMD EPYC)."]}}